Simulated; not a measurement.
{"formula": "Mg6PdIn3", "space_group": "P2_1/m", "property": "relaxed structure and formation energy", "method": {"name": "r²SCAN", "program": "dft", "known_error": "On alloys and other crystals with few anions or none in our tests, it missed measured formation enthalpies by 0.05 eV per atom and volumes by 1.5% on average. Its competing phases and elements may have used any of our builds. Put on one zero, their energies agreed within 0.13 meV per atom in nine of ten, but about one magnetic run in fifty ended in another state."}, "notes": ["A learned potential took the relaxation's first steps, and DFT finished it. No distortion of lower symmetry was looked for, except any that an order of spins or orbitals brings, so the crystal may be unstable against one.", "The hull is built from a list of measured and predicted phases of these elements, in the same method. Most of those were relaxed by a learned potential and then loosely by DFT, which in a few left the potential's cell as it was.", "In our tests the cohesive energies of 22 transition metals missed by 0.4 eV per atom on average, and a compound carries its elements' errors in proportion.", "The states at the Fermi level are averaged over about 0.1 eV.", "A label such as Mg1 counts that element's sites, in the structure's order.", "The formation energy is relative to hcp Mg, fcc Pd (ferromagnetic in r²SCAN, unlike the real metal; the moments lower that metal by about 10 meV per Pd atom) and tetragonal In.", "Our list of phases has no other structure of this formula, so none was compared."], "values": {"formation_energy_eV_per_atom": -0.23, "energy_above_hull_meV_per_atom": 39, "cohesive_energy_eV_per_atom": 2.39, "band_gap_eV": 0.0, "states_at_fermi_level_per_eV_per_atom": 0.36, "unenhanced_sommerfeld_coefficient_mJ_per_K2_per_mol_of_atoms": 0.84, "density_g_per_cm3": 4.7, "volume_Å3_per_atom": 21.09, "magnetic_order": "none", "dimensions_of_bonding": 3, "is_polar": false, "nearest_neighbours_Å": {"Mg–Pd": 2.72, "Mg–Mg": 2.94, "Mg–In": 3.01}, "neighbours": {"Mg1": "1 Pd at 2.72 Å, 7 Mg at 2.98 to 3.45 Å and 4 In (3 at 3.01 and 1 at 3.11 Å)", "Mg2": "8 Mg at 2.94 to 3.15 Å, 2 Pd at 3.05 Å and 2 In at 3.21 Å [distorted cuboctahedron]", "Mg3 and Mg6": "3 Pd at 2.80 to 2.89 Å, 6 Mg at 2.94 to 3.28 Å and 4 In at 3.17 to 3.42 Å", "Mg4": "7 In at 3.07 to 3.18 Å and 5 Mg (1 at 3.08, 2 at 3.18 and 2 at 3.32 Å) [cuboctahedron]", "Mg5": "1 Pd at 2.74 Å, 6 Mg (2 at 3.01, 2 at 3.23 and 2 at 3.32 Å) and 5 In at 3.07 to 3.19 Å [cuboctahedron]", "Pd": "10 Mg at 2.72 to 3.05 Å", "In1": "8 Mg at 3.01 to 3.25 Å and 4 In (2 at 3.14 and 2 at 3.31 Å) [cuboctahedron]", "In2": "8 Mg at 3.07 to 3.42 Å and 4 In (2 at 3.14 and 2 at 3.17 Å) [cuboctahedron]", "In3": "10 Mg at 3.01 to 3.42 Å and 2 In at 3.31 Å"}, "shortest_distances_of_other_pairs_Å": {"Pd–Pd": 3.6, "Pd–In": 3.97}, "lowest_mixture_of_other_formulas": [{"formula": "Mg6PdIn2", "space_group": "P-62m", "share_of_atoms": 0.643, "formation_energy_eV_per_atom": -0.283, "structure_is_from": "OQMD"}, {"formula": "MgIn", "space_group": "P4/mmm", "share_of_atoms": 0.2, "formation_energy_eV_per_atom": -0.136, "structure_is_from": "the Materials Project"}, {"formula": "Mg5Pd2In4", "space_group": "Pbam", "share_of_atoms": 0.157, "formation_energy_eV_per_atom": -0.38, "structure_is_from": "Alexandria"}], "energy_above_that_mixture_meV_per_atom": 39}, "structure": {"cell": {"a": 9.341, "b": 4.514, "c": 10.044, "beta": 95.25}, "sites": [["Mg", "2e", 0.0536, 0.25, 0.3848], ["Mg", "2e", 0.1438, 0.25, 0.6948], ["Mg", "2e", 0.1994, 0.25, 0.9873], ["Mg", "2e", 0.4466, 0.25, 0.5954], ["Mg", "2e", 0.6675, 0.25, 0.1956], ["Mg", "2e", 0.8791, 0.25, 0.8375], ["Pd", "2e", 0.9432, 0.25, 0.1246], ["In", "2e", 0.3477, 0.25, 0.2838], ["In", "2e", 0.5449, 0.25, 0.901], ["In", "2e", 0.7588, 0.25, 0.505]], "relaxed_in": "r²SCAN", "before_relaxation": {"source": "a calculated one from the Alexandria database", "space_group": "P2_1/m", "cell": {"a": 9.311, "b": 4.643, "c": 10.063, "beta": 95.71}, "sites": [["Mg", "2e", 0.0547, 0.25, 0.3829], ["Mg", "2e", 0.1408, 0.25, 0.6919], ["Mg", "2e", 0.1984, 0.25, 0.9865], ["Mg", "2e", 0.445, 0.25, 0.5933], ["Mg", "2e", 0.6719, 0.25, 0.1968], ["Mg", "2e", 0.8767, 0.25, 0.8382], ["Pd", "2e", 0.9457, 0.25, 0.1228], ["In", "2e", 0.3531, 0.25, 0.2824], ["In", "2e", 0.5383, 0.25, 0.9005], ["In", "2e", 0.7605, 0.25, 0.5082]]}}, "notes_on_the_results": {"notes": ["The relaxed crystal is itself among the listed phases, one from Alexandria.", "No moments survive from a start with parallel spins."]}, "run_times": {"relaxation_and_ground_state": ["The learned potential PET-MAD, first guess at the structure, which DFT may not use (20 atoms): 15 s on 4 vCPUs (Intel Xeon).", "r²SCAN single point (20 atoms, 24 k-points, spin-polarised): 33 s on 4 vCPUs (Intel Xeon).", "r²SCAN single point, 3 runs (20 atoms): from 7 s (80 k-points, light settings) to 21 s (210 k-points) on 16 vCPUs (Intel Xeon), summing to 45 s.", "r²SCAN relaxation, 2 runs (20 atoms): 28 s (210 k-points, 8 steps) and 57 s (100 k-points, 9 steps) on 16 vCPUs.", "r²SCAN single point with band energies (20 atoms, 108 k-points, bands at 179 k-points): 43 s on 16 vCPUs (Intel Xeon).", "Together these used 49 vCPU-minutes."]}}